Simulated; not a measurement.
{"formula": "K2CuMnCl5", "space_group": "Cmc2_1", "property": "a calculation that gave no result", "of": {"calculation": "magnetocrystalline anisotropy", "settings": {"functional": "r2SCAN", "self-consistent": false}}, "method": {"name": "magnetocrystalline anisotropy, for the crystal as relaxed in r²SCAN+U+rVV10 (U = 1.7 eV on Mn)", "program": "dft"}, "notes": ["The remaining notes are on the crystal's structure and ground state.", "r²SCAN binds monovalent Cu in halides too weakly against divalent Cu and the metal, by 0.3 to 0.5 eV for each Cu atom in our tests against measurement. So it makes the real CuCl, CuBr and CuI unstable, and halides with less Cu too stable.", "In our tests on five chlorides and bromides, the gap in r²SCAN with a U was up to 1.5 eV too narrow.", "r²SCAN+U+rVV10 can choose the wrong magnetic order, or give one to a crystal that really has none."], "caution": "The crystal's structure or ground state is in some doubt; see the notes after the results.", "structure": {"cell": {"a": 3.898, "b": 17.725, "c": 12.458}, "sites": [["K", "4a", 0, 0.1143, 0], ["K", "4a", 0, 0.1287, 0.3762], ["Cu", "4a", 0, 0.4531, 0.247], ["Mn", "4a", 0, 0.2061, 0.6748], ["Cl", "4a", 0, 0.0612, 0.6542], ["Cl", "4a", 0, 0.2907, 0.0384], ["Cl", "4a", 0, 0.3054, 0.314], ["Cl", "4a", 0, 0.345, 0.6857], ["Cl", "4a", 0, 0.5012, 0.4114]], "relaxed_in": "r²SCAN+U+rVV10 (U = 1.7 eV on Mn)", "starting_structure": "a calculated one from the Alexandria database"}, "ground_state": {"method": "r²SCAN+U+rVV10", "program": "dft", "energy_above_hull_meV_per_atom": 17, "magnetic_order": "antiferromagnetic", "kind_of_order_is_decided_in_this_method": false}, "notes_on_the_results": {"notes": ["The anisotropy is not settled, since the spins' response to spin–orbit coupling comes out unstable in second variation. Self-consistent runs, which don't need that response, weren't made. An unstable response may be the method's fault, or the calculated collinear order may be no minimum.", "The remaining notes are on the crystal's structure and ground state.", "The magnetic order is undecided, since the lowest states are too close to rank with confidence.", "The gap depends on the order: in r²SCAN+U+rVV10 and on the same k-points, another state, with a net moment of 5.0 μB per formula unit, has a gap that is 0.07 eV narrower."]}, "run_times": {"this_calculation": ["r²SCAN single point with force-theorem magnetic anisotropy, stopped by an error, 3 runs (18 atoms, 24 k-points, spin-polarised): 81 s to 2.1 min each on 16 vCPUs, summing to 5.4 min.", "r²SCAN single point (18 atoms, 24 k-points, spin-polarised): 1.7 min on 4 vCPUs (Intel Xeon).", "pymatgen, Ewald sums of magnetic dipoles: 1 s on 4 vCPUs (AMD EPYC).", "Together these used 93 vCPU-minutes."]}}